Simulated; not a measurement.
{"fragment": "O3", "formula": "O3", "covered_by": "PF3*, 3 in the cell, or 2.9 a nm²", "face": "Ir(111)", "about": "Part of a network of reactions for the thermal atomic layer deposition of Ir on itself. The slab was cut from the crystal at rev-vdW-DF2's lattice (a = 3.859 Å), and is 11.1 Å thick, with its lowest 67% of atoms held. In rev-vdW-DF2's tests of this slab with Cl, CO and an adatom, a finer k-mesh than the energies' moved an energy of adsorption by up to 0.02 eV (1.0%), a wider cell (where the site was the same) by 0.05 eV (2.3%), and more held layers by 0.06 eV (2.9%), where the percentages are of those energies' mean size.", "method": "Plane-wave PAW DFT in our DFT code. rev-vdW-DF2 made the structures and vibrations, from starts that learned potentials proposed, and r²SCAN+rVV10, optB88-vdW and RPBE are single points on those structures. optB88-vdW is close kin to rev-vdW-DF2, so their agreement shows little. RPBE has no dispersion, so it binds large fragments too weakly, to the slab and to each other. A star marks what is adsorbed. Energies are electronic, with no zero-point energy unless they say so. PET-MAD ran with D3 dispersion. The slab is Ir96, with its lowest 64 atoms held, in a cell of 1.03 nm² by 27.5 Å, with a dipole correction. Its k-mesh is 2×2 shifted for structures and 3×3 shifted for energies, which are extrapolated from a Gaussian smearing of 0.2 eV. Each energy had a search for lower electronic states. rev-vdW-DF2's also tested for a magnet, and the other methods have spin only where it found one. In a bond or a structure the slab's atoms are marked (s) and the layer's (l), and z is from the slab's highest atom under the layer alone. Atoms count as bonded within 1.22 times the sum of their covalent radii plus 0.1 Å, and hollows of different stacking aren't told apart. Wavenumbers are with the slab held still, so by the reduced mass the stretch of a bond to one of its atoms is too low, by up to about half where that atom is much the lighter. The layer is held still too, so the stretch of a heavy atom's bond to one of its light atoms can be several times too low. The layer's copies are spectators, and whatever the equation names is added to them. Every structure has that same count, which stay whole on the slab but are arranged anew, and its energy is taken against the layer alone, as its own search arranged it, which needn't be the lowest way. What is added can squeeze the spectators into the rest of a small cell, which can cost more than on a wide face at this coverage. Only a metal atom that is added, bare or in a complex, may bond to spectators, and not if one of its ligands is their like. Any other bond to one counts as another species, and so as another step. Whether such a layer would form, or last at a process's temperature, isn't tested here.", "the_layer_alone_in_rev-vdW-DF2": {"copies_by_their_bonds": {"P to 1 Ir": 3}}, "known_errors": ["Against 9 binding energies of H, O and small molecules on Ru, Rh and Ir, derived from measurements, the mean absolute error was 0.33 eV (29% of the mean size) in rev-vdW-DF2, 0.49 (43%) in r²SCAN+rVV10, 0.33 (29%) in optB88-vdW and 0.29 (25%) in RPBE. In rev-vdW-DF2, all of them were too strong. RPBE's error is mostly that of NH₃ and two alkanes, which it binds too weakly or not at all. In rev-vdW-DF2, 7 differences between them of over 0.2 eV (0.61 on average) were 25% off, and 100% had the right sign. So rev-vdW-DF2 missed our pass mark (0.2 eV and 25%, with differences under 50% off and 85% right in sign). Trends between faces are barely tested. No measured case had a halogen, a precursor or a large ligand, or was on Mo or a compound.", "That check is of clean faces. Among spectators only two values were checked, water's binding among O on Ru and CO's barrier to burning among O on Rh (with 0.44 of a layer, against the measured 0.5), and the mean absolute error was 0.18 eV (20% of the mean size) in rev-vdW-DF2, 0.33 (37%) in r²SCAN+rVV10, 0.18 (21%) in optB88-vdW and 0.27 (30%) in RPBE. These are too few for a pass.", "A lower arrangement may exist. A fragment that is no step's reactant has seldom had such a start.", "Of 161 random states and tops on covered faces, a search twice as long from another seed found one lower by over 0.1 eV for 29 (18%), by 1.12 eV at most, and only a higher one for 25. It found one for 1 of the 2 that had none.", "In 14 random cases with no spin in the narrower cells, VASP's r²SCAN+rVV10 gave the saddles' heights over their two ends within 0.008 eV of this program's on average (1.0% of their mean size), and 0.04 eV at worst."], "search": "The learned potential PET-MAD relaxed 56 starts, and then 32 changes to the lowest. The starts brought the free molecule down onto the layer or into a hole in it, or took its poses from the clean face, so a lower form may lie behind a barrier. One more had DFT's state on the clean face, held while the spectators settled. Some were set aside, as it broke up (22 starts); it bonded to a spectator (1 start). Another learned potential relaxed the lowest again. DFT relaxed 6 of the proposed structures.", "reaction": "O3(g) → O3*", "its_energy_eV": {"covered": {"rev-vdW-DF2": -2.67, "r²SCAN+rVV10": -3.12, "optB88-vdW": -2.78, "RPBE": -1.59, "range": "1.53 eV, 60% of their mean size (0.45 eV without RPBE)", "signs": "agree"}, "clean": {"rev-vdW-DF2": -2.67, "r²SCAN+rVV10": -3.07, "optB88-vdW": -2.73, "RPBE": -1.75}}, "rise_from_the_clean_face_eV": {"rev-vdW-DF2": 0.01, "r²SCAN+rVV10": -0.05, "optB88-vdW": -0.05, "RPBE": 0.16, "range": "0.21 eV, of values near zero (0.06 eV without RPBE)", "signs": "differ, but only by RPBE's"}, "entrance": "PET-MAD pressed the molecule through the layer onto the slab and lifted it off in several ways, and DFT relaxed only the highest point of the lowest one or two, with the height of its centre held and springs that keep its bonds from stretching far, which can raise it. A point whose layer then moved by over 0.8 Å is passed over, so the easiest way in may be lower. It lay 4.0 Å from the slab, and at -0.24 eV against the free molecule in rev-vdW-DF2. So no clear barrier over the gas was seen, but the potential may hide one further in. The layer moved by up to 0.5 Å in that relaxation, so a point further in may lie higher.", "in_rev-vdW-DF2": {"bonded": "O to 1 Ir (×2)", "bonded_on_the_clean_face": "O to 2 Ir; O to 1 Ir", "bonds_to_the_slab_Å": {"O1–Ir(s)": [2.0], "O3–Ir(s)": [2.0]}, "own_bonds_Å": {"O1–O2": 1.46, "O2–O3": 1.47}, "bader_charge_e": -0.87, "bader_charges_e": {"O1": -0.4, "O2": -0.07, "O3": -0.4}, "work_function_eV": {"the_layer_alone": 5.55, "with_it": 5.71}, "wavenumbers_cm-1": "201i 83 153 227 330 450 506 546 685", "to_the_nearest_spectators_Å": ["O3–P(l) 3.28", "O1–P(l) 3.29", "O3–F(l) 3.55"], "structure_Å": "O1 0.00 0.00 1.78; O2 -0.17 1.44 1.93; O3 1.17 2.02 1.77; Ir(s) 0.21 -0.36 -0.18; Ir(s) 1.59 2.02 -0.18; P(l) 4.43 2.02 2.15; P(l) 1.64 -2.83 2.15; F(l) 1.55 5.36 2.92"}, "doubts": ["Some of these results are doubtful; see the notes after them."], "notes_on_the_results": {"doubts": ["O3* has an imaginary mode, of 201i cm⁻¹, so a lower structure may lie near.", "In rev-vdW-DF2 4 of 6 starts of O3* didn't stay as they were. The lowest of those became O2* + O*, 1.93 eV below the given state, which may be short-lived.", "On PET-MAD 23 of 56 starts of O3* broke up, so it may split where it reaches the slab, as most of those starts put it in a ready hole in the layer. Its state is only the lowest that stayed whole.", "In rev-vdW-DF2 1 of 2 starts of O3* on the clean face didn't stay as they were. The lowest of those became O2* + O*, 2.06 eV below the given state, which may be short-lived.", "On PET-MAD 43 of 48 starts of O3* on the clean face broke up, so it may split as it lands. Its state is only the lowest that stayed whole."]}, "run_times": ["a search for a fragment's layers with the learned potential PET-MAD (128 atoms): 2,328 s on 16 vCPUs (AMD EPYC).", "anneals by molecular dynamics, and relaxations with a learned potential, and not DFT (108 atoms): 124 s on one shared H100.", "relaxations with a learned potential, and not DFT, 2 runs (108 to 111 atoms): 2 s each on one shared H100.", "rev-vdW-DF2 relaxation of a slab in our DFT code, 12 runs (108 to 111 atoms): 72 to 772 s each on 16 vCPUs (AMD EPYC, Intel Xeon).", "rev-vdW-DF2 single point on a slab in our DFT code, with a search for lower electronic states, 7 runs (108 to 111 atoms): 36 to 1,217 s each on 16 vCPUs (AMD EPYC, Intel Xeon).", "a search for a fragment's poses with the learned potential PET-MAD (99 atoms): 410 s on 16 vCPUs (AMD EPYC).", "a search for a fragment's poses among spectators with the learned potential PET-MAD (111 atoms): 1,114 s on 16 vCPUs (Intel Xeon).", "a search for spectators' places around a held fragment with the learned potential PET-MAD (111 atoms): 318 s on 16 vCPUs (Intel Xeon).", "r²SCAN+rVV10 single point on a slab in our DFT code, with a search for lower electronic states, 4 runs (108 to 111 atoms): 253 to 471 s each on 16 vCPUs (AMD EPYC, Intel Xeon).", "optB88-vdW single point on a slab in our DFT code, with a search for lower electronic states, 4 runs (108 to 111 atoms): 64 to 172 s each on 16 vCPUs (AMD EPYC, Intel Xeon).", "RPBE single point on a slab in our DFT code, with a search for lower electronic states, 4 runs (108 to 111 atoms): 60 to 377 s each on 16 vCPUs (AMD EPYC, Intel Xeon).", "rev-vdW-DF2 force constants of an adsorbate by finite differences in our DFT code (111 atoms): 552 s on 16 vCPUs (AMD EPYC).", "rev-vdW-DF2 relaxation with a molecule's height held in our DFT code, with the learned potential PET-MAD choosing the steps, 2 runs (111 atoms): 147 to 250 s each on 16 vCPUs (AMD EPYC, Intel Xeon)."]}